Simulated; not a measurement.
{"formula": "LiCuSbO4", "space_group": "Imma", "property": "effective masses", "method": {"name": "r²SCAN without spin–orbit coupling or phonons, as the bare bands' conductivity masses, averaged over each edge's carriers at 300 K", "program": "The DFT code and BoltzTraP2 26.3.1"}, "notes": ["A carrier's mass is the harmonic mean over directions.", "The distance to the next band is the least at one k-point, among the states within 0.1 eV of the edge.", "A density-of-states mass is that of one band with both spins which would hold as many carriers.", "The moments are held in their order, which a real crystal may have lost at 300 K. Another order, even of nearly the same energy, can halve or double a heavy mass.", "Coordinates of k are in the reciprocal axes of the conventional cell.", "The remaining notes are on the crystal's structure and ground state.", "r²SCAN can choose the wrong magnetic order, or give one to a crystal that really has none."], "caution": "Some of these results are doubtful; see the notes after them.", "structure": {"cell": {"a": 5.725, "b": 6.04, "c": 9.224}, "sites": [["Li", "4e", 0, 0.25, 0.6559], ["Cu", "4c", 0.25, 0.25, 0.25], ["Sb", "4a", 0, 0, 0], ["O", "8h", 0, 0.0294, 0.2143], ["O", "8i", 0.2318, 0.25, 0.9862]], "relaxed_in": "r²SCAN", "starting_structure": "a calculated one from the Materials Project"}, "values": {"electron_mass_mₑ": 4.1, "electron_masses_by_direction_mₑ": {"along a": 2.1, "along b": 4.3, "along c": 29}, "electron_density_of_states_mass_mₑ": 6.7, "effective_density_of_conduction_states_at_300_K_per_cm3": 4.3e+20, "conduction_bottom_at": "near k = (0.5, 0.43, 0.5)", "distance_to_the_next_conduction_band_of_its_spin_eV": 0.0, "distance_to_the_conduction_bottom_of_the_other_spin_eV": 0.4, "hole_mass_mₑ": 3.5, "hole_masses_by_direction_mₑ": {"along a": 1.9, "along c": 4.4, "along b": 8.5}, "hole_density_of_states_mass_mₑ": 3.9, "effective_density_of_valence_states_at_300_K_per_cm3": 1.9e+20, "valence_top_at": "Γ", "distance_to_the_next_valence_band_of_its_spin_eV": 0.06, "distance_to_the_valence_top_of_the_other_spin_eV": 0.04}, "ground_state": {"method": "r²SCAN", "program": "dft", "energy_above_hull_meV_per_atom": 41, "magnetic_order": "ferromagnetic", "kind_of_order_is_decided_in_this_method": false}, "notes_on_the_results": {"notes": ["HSE06 puts the conduction bottom at Γ, so the electrons' masses may differ from these.", "HSE06 puts the valence top at zone-boundary point k = (0, 0.5, 0.5), so the holes' masses may differ from these.", "The gap of these bands, 1.45 eV, is well under HSE06's, 3.34, but HSE06 can overstate the gaps of such compounds, so either may be the nearer.", "The remaining notes are on the crystal's structure and ground state.", "Another structure of this formula, one from the Materials Project in space group Cmc2_1, lies 19 meV per atom below the crystal.", "The magnetic order is undecided, since the lowest states are too close to rank with confidence.", "The gap depends on the order: in r²SCAN and on the same k-points, another state, with opposed spins and no net moment, has a gap that is 0.06 eV wider.", "Without a U, the gap in r²SCAN of a compound with moments on an open d shell can be several times too narrow."], "on_the_method": {"known_error": "We have no test on magnets or on bands as narrow as its electrons' and holes', whose masses depend strongly on the functional, and whose real carriers often hop as small polarons."}}, "run_times": {"this_property": ["r²SCAN single point with band energies, 6 runs (14 atoms, 256 k-points, spin-polarised): from 12 s (bands at 1 k-point) to 53 s (bands at 320 k-points) on 16 vCPUs (Intel Xeon), summing to 3.3 min.", "BoltzTraP2, band interpolation and Boltzmann transport (14 atoms, 8 bands, 566 irreducible k-points): 7 s on 4 vCPUs (AMD EPYC).", "Together these used 53 vCPU-minutes."]}}